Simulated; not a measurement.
{"material": "amorphous SiO₂/largely crystalline HfO₂ with an oxide layer of 75% Sc and 25% Ba", "family": "dipole layers between amorphous silica and largely crystalline hafnia", "design": {"dopant": "Ba", "codopant": "Sc", "share": 75}, "added_cations_1e14_per_cm2": {"Ba": 1.81, "Sc": 5.44}, "method": "Learned potentials made this structure. NEP89 quenched the two films, and PET-MAD relaxed them, and then, with every mass set to 25 u, melted the middle of the stack at 5000 K, held it at 3200 K for 4.5 ps, cooled it to 1400 K in 9 ps and then to 100 K, and relaxed it. r²SCAN at 500 eV (PAW, Γ point, dipole correction) then relaxed it for up to 12 steps, towards 0.12 eV/Å. Atoms tagged 0 stayed where the potentials put them, and those tagged 2 moved as one body. The undoped stacks' and crystalline oxides' values were calculated beforehand in the DFT code, with the same PAW files. A threshold shift is the vacuum step of a blank, which is the same stack with a layer of HfO₂, less this stack's.", "check_against_measurements": "This method missed its check: for six elements, differences between mean shifts were 0.32 V off, where 0.25 was allowed and predicting no change gives 0.44. That supports a large change's direction, and not its size. The other quantities are unchecked. No measured shift was compared for Ba. Measured with Sc alone, in other stacks: −0.05 V for a whole film of its oxide, with fixed charge taken out (Adachi et al., ECS Transactions 11(4), 157, 2007).", "limits": "There is no silicon channel, gate metal or fixed charge, and the layer was put at the interface by hand. The potentials have no explicit long-range electrostatics. PET-MAD's energies favour large dipoles more than r²SCAN's do, so it probably exaggerates differences between layers. The slab's free faces can set its gap. The melt's height is fixed by an assumed volume for each oxide, which the added thickness mostly repeats.", "note": "This is one small glass. Its step scatters from glass to glass by 0.6 to 1.2 V, depending on the layer, so only the mean of many is a prediction. A state's shares are as the DFT code divides it among the atoms, and another division would give other shares.", "zero_of_the_shifts": "The blank only adds HfO₂ to HfO₂, which should shift nothing, yet its vacuum step lies 0.26 ± 0.05 V from that of the stack with no layer, for an unknown cause. So the zero of these shifts is unsure by about that much, and those from the blank were mostly more negative than the measured ones.", "threshold_shift_of_all_cells_V": {"mean": -0.555, "standard_error": 0.081, "cells": 128, "mean_from_the_stack_with_no_layer": -0.291}, "r2SCAN": {"vacuum_step_hafnia_less_silica_eV": 1.332, "slab_gap_eV": 2.633, "highest_filled_state_shares": {"O": 0.95, "Si": 0.0, "Hf": 0.05, "Ba": 0.0, "Sc": 0.0}, "lowest_empty_state_shares": {"O": 0.61, "Si": 0.37, "Hf": 0.0, "Ba": 0.0, "Sc": 0.01}, "threshold_shift_V": -2.94, "largest_force_left_eV_per_angstrom": 0.147, "dopants": {"Ba": {"effective_coordination_number": 5.51, "oxygen_bond_angstrom": 2.755, "share_of_its_oxygens_on_Si": 0.53, "share_of_its_oxygens_on_Hf": 0.6}, "Sc": {"effective_coordination_number": 4.53, "oxygen_bond_angstrom": 2.058, "share_of_its_oxygens_on_Si": 0.46, "share_of_its_oxygens_on_Hf": 0.54}}, "Si_O_Si_bridges": 41, "oxygens_on_one_Si": 13, "O_O_bonds": 0}, "structure_from_the_learned_potentials": {"cell_angstrom": [10.5, 10.5, 29.0], "elements": "O O O Si O Si O Si O O O Si Si O Si O Si O O Si O O O Si Si O O O Si Si O Si O Si O Si O Si O Si O O Si O Si O O O O Si O O O O O O O O O O Si O Si O Si O O O O O Si O Hf Hf O Hf O O O O O O Hf O Hf Hf O Hf O Hf O O O O O Hf Hf Hf O O Hf O Hf O O O O Hf Hf O O O Hf O O O Hf O O Hf O O O Hf O O O O O O Hf O Hf O O O Hf O O Hf O O Hf O O O O O O Ba O Ba O Sc O Sc Sc O O Sc Sc Sc O", "tags": "1110100110100011111010010000001110010101011001001011010100111100100011102221121221221211112211121112121211212121221211222122212121112122121212211111111111111111111", "positions_angstrom": [[2.561, 5.81, 9.97], [4.61, 0.466, 9.955], [0.166, 9.441, 10.179], [3.048, 6.274, 8.51], [6.23, 6.397, 10.22], [3.704, 4.766, 6.044], [3.866, 1.414, 7.555], [7.25, 1.469, 13.22], [2.661, 4.624, 12.344], [5.513, 8.206, 5.43], [8.57, 7.452, 11.381], [8.765, 9.824, 6.363], [5.03, 0.634, 8.372], [2.208, 0.648, 5.606], [2.628, 6.087, 11.564], [9.518, 8.36, 13.637], [5.701, 7.432, 9.039], [9.446, 5.828, 17.584], [8.485, 1.542, 9.884], [8.962, 6.721, 6.554], [6.309, 7.901, 12.522], [8.94, 5.704, 7.833], [10.147, 10.12, 5.518], [5.133, 6.863, 13.154], [7.987, 1.631, 8.349], [7.657, 6.452, 5.583], [0.04, 3.918, 8.991], [5.44, 9.821, 7.48], [5.764, 9.775, 5.873], [8.961, 4.293, 8.63], [6.115, 0.63, 12.312], [9.3, 6.606, 16.113], [0.707, 1.402, 9.082], [3.611, 1.467, 5.955], [2.461, 5.691, 5.442], [7.021, 7.631, 11.03], [8.666, 0.412, 7.552], [2.278, 0.597, 13.349], [1.766, 6.825, 7.688], [0.531, 10.348, 9.002], [6.324, 6.992, 7.627], [8.236, 4.157, 10.083], [2.803, 3.09, 11.856], [6.371, 1.542, 8.422], [6.106, 6.777, 6.022], [2.865, 0.822, 14.846], [8.414, 3.063, 7.7], [5.112, 5.533, 5.619], [1.39, 6.956, 12.093], [1.471, 6.856, 6.079], [6.469, 8.685, 9.839], [0.998, 10.108, 13.239], [4.819, 0.511, 5.278], [6.129, 5.615, 13.525], [8.879, 8.308, 6.959], [4.323, 2.49, 11.749], [3.632, 4.993, 7.665], [3.628, 3.132, 5.632], [4.071, 6.704, 11.928], [1.943, 2.108, 12.8], [4.69, 0.888, 11.549], [7.929, 7.416, 15.707], [1.202, 9.896, 6.025], [1.726, 8.403, 5.545], [8.652, 2.804, 10.919], [1.096, 9.805, 7.629], [4.09, 7.516, 8.708], [7.354, 10.024, 5.546], [10.245, 2.765, 11.244], [2.22, 3.031, 10.338], [0.7, 2.809, 9.932], [10.402, 6.494, 5.812], [4.114, 9.377, 23.288], [9.371, 9.372, 23.3], [5.261, 0.624, 23.722], [3.078, 9.387, 19.545], [1.648, 4.089, 19.926], [0.335, 2.372, 21.904], [1.527, 5.913, 18.084], [5.586, 5.876, 21.903], [5.257, 4.127, 23.717], [4.163, 7.629, 19.86], [4.11, 5.873, 23.287], [8.117, 2.372, 21.717], [5.729, 0.47, 18.378], [1.452, 0.624, 22.186], [1.157, 3.872, 16.238], [0.43, 7.733, 18.316], [6.392, 4.024, 16.374], [8.269, 5.898, 19.603], [0.338, 9.374, 21.905], [8.112, 5.876, 21.716], [1.658, 9.372, 18.063], [6.928, 4.202, 20.066], [4.166, 4.037, 19.679], [1.447, 7.623, 22.182], [2.552, 2.429, 16.168], [3.001, 2.316, 19.55], [6.987, 7.615, 20.144], [2.821, 0.629, 23.661], [0.311, 0.496, 18.164], [0.014, 7.618, 23.715], [3.028, 5.871, 19.527], [5.256, 7.624, 23.719], [8.39, 0.573, 13.896], [6.968, 0.593, 20.069], [8.075, 0.624, 23.679], [5.674, 4.348, 18.313], [4.111, 2.373, 23.29], [1.672, 0.589, 20.005], [2.86, 5.87, 21.698], [6.503, 2.309, 14.37], [1.448, 4.122, 22.183], [2.866, 9.385, 21.7], [6.689, 2.428, 18.33], [5.592, 9.377, 21.908], [8.297, 2.43, 19.595], [4.336, 5.906, 17.933], [2.817, 4.125, 23.656], [9.369, 2.37, 23.3], [0.332, 5.871, 21.9], [9.61, 9.341, 18.016], [8.072, 7.625, 23.673], [6.702, 4.125, 22.199], [0.014, 4.121, 23.718], [9.455, 4.183, 19.66], [2.864, 2.372, 21.699], [6.514, 0.694, 16.507], [2.818, 7.626, 23.651], [9.281, 2.507, 17.697], [8.314, 9.355, 19.611], [3.985, 2.216, 17.605], [9.366, 5.87, 23.299], [4.207, 0.661, 19.781], [8.071, 4.123, 23.673], [8.121, 9.382, 21.717], [0.39, 4.108, 18.15], [0.018, 0.621, 23.72], [1.69, 7.644, 20.015], [6.706, 0.625, 22.202], [4.419, 9.388, 17.885], [5.591, 2.374, 21.909], [6.701, 7.625, 22.2], [9.492, 7.535, 19.735], [1.498, 2.272, 18.099], [6.882, 9.275, 18.258], [9.437, 0.723, 19.681], [7.793, 2.644, 12.224], [3.64, 3.726, 15.113], [5.053, 9.754, 15.12], [0.299, 0.624, 16.125], [2.046, 6.01, 15.181], [6.853, 5.978, 18.214], [8.147, 6.868, 13.811], [0.123, 7.595, 16.218], [9.976, 10.054, 14.712], [7.53, 2.317, 16.431], [3.541, 0.059, 12.385], [4.368, 7.389, 14.437], [5.511, 4.019, 14.669], [5.626, 7.633, 18.523], [10.463, 8.343, 11.958], [9.442, 5.682, 14.762]]}, "structure_after_r2SCAN": {"cell_angstrom": [10.5, 10.5, 29.0], "elements": "O O O Si O Si O Si O O O Si Si O Si O Si O O Si O O O Si Si O O O Si Si O Si O Si O Si O Si O Si O O Si O Si O O O O Si O O O O O O O O O O Si O Si O Si O O O O O Si O Hf Hf O Hf O O O O O O Hf O Hf Hf O Hf O Hf O O O O O Hf Hf Hf O O Hf O Hf O O O O Hf Hf O O O Hf O O O Hf O O Hf O O O Hf O O O O O O Hf O Hf O O O Hf O O Hf O O Hf O O O O O O Ba O Ba O Sc O Sc Sc O O Sc Sc Sc O", "tags": "1110100110100011111010010000001110010101011001001011010100111100100011102221121221221211112211121112121211212121221211222122212121112122121212211111111111111111111", "positions_angstrom": [[2.478, 5.778, 9.918], [4.595, 0.442, 9.931], [0.183, 9.43, 10.165], [3.048, 6.274, 8.51], [6.199, 6.351, 10.167], [3.704, 4.766, 6.044], [3.866, 1.414, 7.555], [7.19, 1.411, 13.244], [2.638, 4.564, 12.295], [5.513, 8.206, 5.43], [8.489, 7.377, 11.351], [8.765, 9.824, 6.363], [5.03, 0.634, 8.372], [2.208, 0.648, 5.606], [2.543, 6.03, 11.523], [9.374, 8.436, 13.496], [5.684, 7.416, 9.032], [9.092, 6.096, 17.372], [8.499, 1.52, 9.868], [8.962, 6.721, 6.554], [6.2, 7.816, 12.471], [8.94, 5.704, 7.833], [10.147, 10.12, 5.518], [4.995, 6.737, 13.033], [7.987, 1.631, 8.349], [7.657, 6.452, 5.583], [0.04, 3.918, 8.991], [5.44, 9.821, 7.48], [5.764, 9.775, 5.873], [8.961, 4.293, 8.63], [6.093, 0.564, 12.283], [8.99, 6.82, 15.903], [0.708, 1.41, 9.049], [3.611, 1.467, 5.955], [2.461, 5.691, 5.442], [6.957, 7.588, 10.998], [8.666, 0.412, 7.552], [2.257, 0.464, 13.302], [1.766, 6.825, 7.688], [0.561, 10.355, 9.012], [6.324, 6.992, 7.627], [8.244, 4.122, 10.087], [2.77, 3.01, 11.858], [6.371, 1.542, 8.422], [6.106, 6.777, 6.022], [2.849, 0.675, 14.769], [8.414, 3.063, 7.7], [5.112, 5.533, 5.619], [1.308, 6.875, 12.082], [1.471, 6.856, 6.079], [6.431, 8.665, 9.824], [0.966, 9.974, 13.21], [4.819, 0.511, 5.278], [5.914, 5.434, 13.287], [8.879, 8.308, 6.959], [4.294, 2.416, 11.779], [3.632, 4.993, 7.665], [3.628, 3.132, 5.632], [3.975, 6.721, 11.761], [1.88, 1.964, 12.704], [4.662, 0.819, 11.546], [7.612, 7.534, 15.368], [1.202, 9.896, 6.025], [1.726, 8.403, 5.545], [8.669, 2.763, 10.926], [1.096, 9.805, 7.629], [4.09, 7.516, 8.708], [7.354, 10.024, 5.546], [10.264, 2.752, 11.222], [2.244, 2.994, 10.306], [0.717, 2.808, 9.918], [10.402, 6.494, 5.812], [3.61, 9.511, 23.119], [8.866, 9.506, 23.131], [4.756, 0.758, 23.553], [2.612, 9.493, 19.416], [1.175, 4.272, 19.759], [-0.17, 2.506, 21.734], [1.11, 6.076, 17.871], [5.082, 6.01, 21.734], [4.752, 4.261, 23.548], [3.683, 7.729, 19.735], [3.606, 6.007, 23.118], [7.612, 2.506, 21.548], [5.18, 0.619, 18.212], [0.947, 0.758, 22.016], [0.8, 3.901, 16.102], [-0.03, 7.891, 18.174], [5.903, 4.092, 16.201], [7.804, 6.046, 19.452], [-0.167, 9.508, 21.736], [7.608, 6.01, 21.547], [1.186, 9.512, 17.96], [6.456, 4.366, 19.891], [3.697, 4.14, 19.415], [0.942, 7.757, 22.012], [2.069, 2.274, 16.037], [2.561, 2.416, 19.42], [6.505, 7.762, 19.964], [2.316, 0.763, 23.491], [-0.134, 0.689, 18.113], [-0.491, 7.752, 23.546], [2.569, 5.995, 19.365], [4.752, 7.758, 23.549], [8.218, 0.49, 14.053], [6.471, 0.712, 19.871], [7.57, 0.758, 23.509], [5.265, 4.513, 18.121], [3.607, 2.507, 23.12], [1.175, 0.726, 19.848], [2.355, 6.004, 21.529], [6.376, 2.374, 14.238], [0.944, 4.256, 22.013], [2.361, 9.519, 21.531], [6.23, 2.572, 18.184], [5.087, 9.511, 21.739], [7.821, 2.539, 19.444], [3.892, 6.062, 17.752], [2.313, 4.259, 23.487], [8.864, 2.504, 23.13], [-0.173, 6.005, 21.73], [9.145, 9.555, 17.795], [7.567, 7.758, 23.504], [6.198, 4.258, 22.03], [-0.491, 4.255, 23.548], [8.96, 4.313, 19.357], [2.36, 2.506, 21.53], [5.977, 0.866, 16.36], [2.313, 7.76, 23.481], [8.859, 2.436, 17.538], [7.806, 9.504, 19.415], [3.487, 2.068, 17.487], [8.862, 6.004, 23.13], [3.732, 0.755, 19.711], [7.566, 4.257, 23.504], [7.616, 9.516, 21.548], [0.013, 4.255, 17.972], [-0.486, 0.755, 23.551], [1.199, 7.75, 19.845], [6.202, 0.759, 22.033], [3.944, 9.472, 17.782], [5.086, 2.508, 21.74], [6.197, 7.759, 22.031], [9.006, 7.71, 19.544], [1.059, 2.427, 18.008], [6.409, 9.399, 18.012], [8.963, 0.835, 19.605], [7.859, 2.511, 12.235], [3.249, 3.554, 14.935], [5.191, 9.474, 15.077], [0.335, 0.803, 15.976], [1.865, 5.974, 15.206], [6.446, 6.132, 18.004], [8.062, 6.88, 13.523], [-0.274, 7.942, 15.999], [9.885, 9.904, 14.873], [7.101, 2.399, 16.308], [3.494, -0.055, 12.286], [4.204, 7.196, 14.325], [5.102, 3.922, 14.462], [5.149, 7.766, 18.395], [10.527, 8.417, 12.006], [9.308, 5.828, 14.64]]}, "run_times": ["melt and quench of 2 cells with the learned potential PET-MAD, 64 runs (163 atoms): 2,089 to 5,390 s each on 4 vCPUs (AMD EPYC, Intel Xeon).", "r²SCAN relaxation, 128 runs (163 atoms): 116 to 1,160 s each on 16 vCPUs (AMD EPYC, Intel Xeon).", "HSE06 single point, 4 runs (163 atoms): 442 to 1,558 s each on 16 vCPUs (AMD EPYC, Intel Xeon)."]}